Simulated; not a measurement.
{"formula": "K2NaCrF6", "space_group": "Fm-3m", "property": "band gap and magnetic moments under pressure", "method": {"name": "r²SCAN+U (U = 1 eV on Cr), from cells of slightly less and more volume with the shape and atoms relaxed, at 0 K", "program": "dft", "known_error": "In our tests of r²SCAN on nine mostly stiff crystals without moments, the gap's dE/d ln V was on average 1.0 eV from the measured one and its dE/dP 7 meV per GPa, though a soft crystal's error per GPa can be many times that, and those tests say nothing of a magnet's slopes."}, "notes": ["The remaining notes are on the crystal's structure and ground state.", "In our tests on five chlorides and bromides, the gap in r²SCAN with a U was up to 1.5 eV too narrow. We have tested no fluoride, whose gap may be several eV too narrow.", "r²SCAN+U can choose the wrong magnetic order, or give one to a crystal that really has none."], "caution": "The crystal's structure or ground state is in some doubt; see the notes after the results.", "structure": {"cell": {"a": 8.239}, "sites": [["K", "8c", 0.25, 0.25, 0.25], ["Na", "4a", 0, 0, 0], ["Cr", "4b", 0.5, 0.5, 0.5], ["F", "24e", 0.2682, 0, 0]], "relaxed_in": "r²SCAN+U (U = 1 eV on Cr)", "starting_structure": "a measured one from the Crystallography Open Database"}, "values": {"gap_slope_with_pressure_meV_per_GPa": 23.1, "gap_slope_with_log_volume_eV": -1.2, "least_direct_gap_slope_with_log_volume_eV": -1.2, "log_moment_slope_with_log_volume": 0.03, "hydrostatic_bulk_modulus_GPa": 52.1}, "ground_state": {"method": "r²SCAN+U", "program": "dft", "energy_above_hull_meV_per_atom": 0, "band_gap_eV": 4.15, "magnetic_order": "ferromagnetic", "kind_of_order_is_decided_in_this_method": false}, "notes_on_the_results": {"notes": ["With 2% less and more volume (steps of 0.02 in ln V), and the shape and atoms relaxed, in the same magnetic order, the pressure changes by +1.10 and −0.98 GPa, which is a bulk modulus of 52.1 GPa.", "The r²SCAN+U gap changes by +25 meV when squeezed and by −23 meV when stretched, so dE/d ln V is −1.20 eV and dE/dP is 23.1 meV per GPa.", "The gap stays direct, so the least direct gap has nearly the same slope.", "The integral of the spin density's size, which is 0.31 μB per atom, changes by −0.06% when squeezed and by +0.05% when stretched, so d ln m/d ln V is 0.03. The net moment doesn't change.", "The remaining notes are on the crystal's structure and ground state.", "The magnetic order is undecided, since the lowest states are too close to rank with confidence.", "The gap depends on the order: in r²SCAN+U and on the same k-points, another state, with opposed spins and no net moment, has a gap that is 0.07 eV wider."]}, "run_times": {"this_property": ["r²SCAN+U relaxation in a fixed cell, 3 runs (10 atoms, 7×7×7 k-mesh, spin-polarised): from 8 s (1 step) to 10 s (3 steps) on 16 vCPUs (AMD EPYC), summing to 26 s.", "r²SCAN+U single point with band energies, 3 runs (10 atoms, 7×7×7 k-mesh, bands at 24 k-points, spin-polarised): 11 to 16 s each on 4 vCPUs (AMD EPYC), summing to 42 s.", "Together these used 9.7 vCPU-minutes."]}}